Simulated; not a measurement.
{"formula": "Ni5GeB", "space_group": "P4/mmm", "property": "magnetic ground state among collinear orders", "method": {"name": "r²SCAN", "program": "dft", "known_error": "On metals of V to Ni other than oxides and halides in our tests, it told rightly whether a magnet has a net moment or is an antiferromagnet in 82 of 96, made strong magnets' net moments 14% too large on average, and gave moments to 13 of 22 that have no magnetic order. Its competing phases and elements may have used any of our builds. Put on one zero, their energies agreed within 0.13 meV per atom in nine of ten, but about one magnetic run in fifty ended in another state."}, "notes": ["The moments are spins alone, and a site's is that within a sphere whose radius is about 0.4 of its atom's shortest bond.", "A label such as Ni1 counts that element's sites, in the structure's order.", "Moments that are too large can reverse the polarisation's sign, as they do in iron.", "In our tests r²SCAN made most magnetic metals' net moments too large, a few by over half. A weak moment can be several times too large, and even a large one may not be real."], "caution": "Some of these results are doubtful; see the notes after them.", "structure": {"cell": {"a": 3.461, "c": 6.01}, "sites": [["Ni", "1a", 0, 0, 0], ["Ni", "4i", 0, 0.5, 0.3023], ["Ge", "1c", 0.5, 0.5, 0], ["B", "1b", 0, 0, 0.5]], "relaxed_in": "r²SCAN", "starting_structure": "a calculated one from the Alexandria database"}, "values": {"magnetic_order": "ferromagnetic", "kind_of_order_is_decided_in_this_method": false, "net_moment_μB_per_formula_unit": 0.51, "magnetisation_T": 0.082, "site_moments_μB": {"Ni1": 0.08, "Ni2": 0.13}, "spin_polarisation_at_fermi_level_percent": -45, "list_of_orders": [{"order": "parallel spins", "energy_meV_per_magnetic_atom": 0}, {"order": "no moments", "energy_meV_per_magnetic_atom": 0.8}]}, "ground_state": {"method": "r²SCAN", "program": "dft", "energy_above_hull_meV_per_atom": 41}, "notes_on_the_results": {"notes": ["By their coarse meshes of k-points, the list's energies can be several meV off.", "The polarisation is averaged over about 0.1 eV, and is negative since it favours the minority spin.", "The magnetic order is undecided, since the lowest states are too close to rank with confidence. One of them has no moments, and the values are for another. DFT often gives a metal weak moments that the real one lacks, so this one's may not be real.", "This is the lowest state found from seven collinear starts. The list's distances and energies, per Ni, are from rougher runs with fewer k-points, on the structure relaxed from parallel spins. With the full k-points, and relaxed only where that promised a gain, the best other state lies 0.8 meV per Ni higher."]}}